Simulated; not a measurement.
{"material": "amorphous SiO₂/largely crystalline HfO₂ with an oxide layer of 50% Ce and 50% Po", "family": "dipole layers between amorphous silica and largely crystalline hafnia", "design": {"dopant": "Ce", "codopant": "Po", "share": 50}, "added_cations_1e14_per_cm2": {"Ce": 3.63, "Po": 3.63}, "method": "Learned potentials made this structure. NEP89 quenched the two films, and PET-MAD relaxed them, and then, with every mass set to 25 u, melted the middle of the stack at 5000 K, held it at 3200 K for 4.5 ps, cooled it to 1400 K in 9 ps and then to 100 K, and relaxed it. r²SCAN at 500 eV (PAW, Γ point, dipole correction) then relaxed it for up to 12 steps, towards 0.12 eV/Å. Atoms tagged 0 stayed where the potentials put them, and those tagged 2 moved as one body. The undoped stacks' and crystalline oxides' values were calculated beforehand in the DFT code, with the same PAW files. A threshold shift is the vacuum step of a blank, which is the same stack with a layer of HfO₂, less this stack's.", "check_against_measurements": "This method missed its check: for six elements, differences between mean shifts were 0.32 V off, where 0.25 was allowed and predicting no change gives 0.44. That supports a large change's direction, and not its size. The other quantities are unchecked. No measured shift was compared for Ce. No measured shift was compared for Po.", "limits": "There is no silicon channel, gate metal or fixed charge, and the layer was put at the interface by hand. The potentials have no explicit long-range electrostatics. PET-MAD's energies favour large dipoles more than r²SCAN's do, so it probably exaggerates differences between layers. The slab's free faces can set its gap. The melt's height is fixed by an assumed volume for each oxide, which the added thickness mostly repeats.", "note": "This is one small glass. Its step scatters from glass to glass by 0.6 to 1.2 V, depending on the layer, so only the mean of many is a prediction. A state's shares are as the DFT code divides it among the atoms, and another division would give other shares.", "zero_of_the_shifts": "The blank only adds HfO₂ to HfO₂, which should shift nothing, yet its vacuum step lies 0.26 ± 0.05 V from that of the stack with no layer, for an unknown cause. So the zero of these shifts is unsure by about that much, and those from the blank were mostly more negative than the measured ones.", "threshold_shift_of_all_cells_V": {"mean": -0.741, "standard_error": 0.06, "cells": 122, "mean_from_the_stack_with_no_layer": -0.474}, "r2SCAN": {"vacuum_step_hafnia_less_silica_eV": -1.769, "slab_gap_eV": 1.449, "highest_filled_state_shares": {"O": 0.86, "Si": 0.01, "Hf": 0.02, "Po": 0.05, "Ce": 0.06}, "lowest_empty_state_shares": {"O": 0.04, "Si": 0.0, "Hf": 0.0, "Po": 0.0, "Ce": 0.96}, "threshold_shift_V": 0.176, "largest_force_left_eV_per_angstrom": 0.56, "dopants": {"Ce": {"effective_coordination_number": 5.25, "oxygen_bond_angstrom": 2.258, "share_of_its_oxygens_on_Si": 0.53, "share_of_its_oxygens_on_Hf": 0.32}, "Po": {"effective_coordination_number": 4.84, "oxygen_bond_angstrom": 2.168, "share_of_its_oxygens_on_Si": 0.3, "share_of_its_oxygens_on_Hf": 0.5}}, "Si_O_Si_bridges": 42, "oxygens_on_one_Si": 14, "O_O_bonds": 0}, "structure_from_the_learned_potentials": {"cell_angstrom": [10.5, 10.5, 29.0], "elements": "O O O Si O O Si O O Si Si Si O O Si Si O Si O Si O Si Si Si O O Si O Si O O O Si Si O O Si O O Si O O Si O O O O O O O O O O Si O Si Si O O Si O O O O O O O O Si O O O O O O O Hf Hf Hf Hf Hf Hf O Hf O Hf O O O O Hf O Hf O O O Hf O O Hf O O O O O O Hf Hf O O O O Hf Hf O O O O O O O O O O Hf O O O O O Hf Hf Hf Hf O Hf O Hf O O O O O Hf O O O O O Po O O O O O Po O Po O Ce O O Ce O O Ce Po Ce", "tags": "100100001000001110111101111100100010100001000010111100110001100001110101211222212111111212221122221122111111212121212111212221212211222212121221111111111111111111111111", "positions_angstrom": [[9.369, 9.93, 13.369], [1.394, 6.51, 7.407], [8.62, 4.161, 5.15], [0.86, 7.33, 11.037], [8.257, 10.079, 8.69], [5.277, 7.773, 5.622], [3.845, 8.242, 6.19], [9.301, 0.424, 6.588], [5.086, 8.18, 10.241], [4.896, 7.31, 8.9], [1.675, 0.043, 8.775], [8.517, 4.153, 8.278], [9.757, 8.275, 7.321], [2.667, 0.768, 7.738], [7.557, 10.443, 10.158], [4.305, 0.721, 10.569], [4.55, 1.152, 12.179], [6.628, 7.547, 6.476], [4.156, 5.94, 9.384], [5.302, 2.447, 16.124], [4.057, 2.152, 9.863], [6.849, 3.542, 10.576], [4.367, 3.67, 6.193], [7.833, 9.565, 12.83], [8.502, 1.089, 10.815], [0.361, 3.565, 12.11], [1.496, 4.677, 12.292], [2.453, 7.618, 10.91], [2.022, 5.938, 6.025], [6.277, 7.185, 8.042], [7.711, 9.202, 11.255], [3.202, 4.806, 6.058], [3.911, 0.792, 6.728], [8.727, 9.536, 7.239], [6.588, 2.493, 9.379], [3.847, 7.892, 7.794], [0.416, 9.78, 12.72], [3.892, 2.138, 5.77], [4.679, 3.568, 7.782], [0.535, 7.675, 8.128], [0.061, 2.708, 6.319], [1.262, 4.417, 18.21], [7.195, 4.681, 5.82], [7.486, 8.92, 6.408], [1.434, 8.998, 8.372], [0.747, 5.16, 5.308], [9.745, 4.752, 16.41], [3.81, 9.864, 5.947], [0.187, 7.052, 9.588], [5.856, 0.19, 10.222], [0.154, 8.662, 11.589], [5.343, 4.159, 13.39], [7.202, 4.192, 7.358], [10.064, 4.243, 5.969], [0.714, 6.09, 12.048], [4.175, 5.245, 10.84], [5.148, 2.332, 8.71], [7.341, 6.294, 5.759], [0.371, 0.977, 8.574], [5.963, 1.674, 12.984], [2.856, 10.466, 10.156], [2.702, 7.331, 5.435], [9.688, 4.899, 7.421], [8.979, 2.593, 8.394], [5.714, 4.137, 5.342], [4.517, 6.251, 12.106], [5.5, 4.362, 10.743], [8.076, 4.437, 9.884], [9.943, 1.676, 7.443], [6.761, 1.59, 16.533], [5.21, 1.019, 7.724], [7.23, 8.382, 13.742], [9.944, 0.895, 23.85], [1.119, 9.714, 18.297], [8.904, 2.093, 17.86], [1.195, 3.288, 21.834], [2.947, 4.705, 22.315], [1.194, 2.043, 23.422], [8.2, 7.287, 23.425], [2.862, 5.783, 18.468], [6.446, 4.706, 22.315], [8.291, 3.063, 19.72], [1.124, 6.927, 18.111], [8.215, 8.41, 19.684], [9.976, 4.436, 20.067], [2.836, 0.455, 18.332], [6.428, 7.21, 19.838], [8.206, 8.537, 21.843], [8.317, 9.949, 18.255], [1.196, 5.816, 22.035], [9.947, 9.952, 22.328], [1.198, 8.537, 21.842], [1.277, 3.072, 19.734], [9.996, 1.875, 20.138], [9.95, 8.584, 23.805], [2.946, 8.586, 23.798], [8.196, 2.04, 23.42], [2.944, 3.338, 23.79], [6.28, 6.725, 15.758], [9.993, 5.657, 18.31], [9.945, 3.336, 23.795], [4.695, 0.567, 22.031], [9.928, 9.678, 20.223], [6.922, 2.742, 12.048], [6.44, 9.683, 20.118], [2.935, 9.725, 20.13], [4.616, 8.411, 19.737], [8.236, 3.258, 16.306], [4.698, 5.82, 22.027], [3.812, 7.394, 14.226], [6.443, 3.337, 23.786], [2.166, 4.676, 13.815], [2.944, 9.954, 22.324], [6.43, 0.362, 18.118], [2.951, 6.143, 23.843], [6.449, 4.419, 20.152], [8.198, 0.564, 22.036], [4.647, 9.819, 18.235], [3.662, 2.997, 15.625], [2.878, 4.446, 20.197], [2.945, 0.897, 23.846], [4.404, 9.866, 14.307], [1.194, 0.565, 22.037], [4.693, 3.293, 21.832], [6.445, 9.954, 22.324], [1.203, 1.734, 18.125], [6.447, 6.143, 23.843], [9.844, 7.16, 19.877], [8.202, 3.288, 21.834], [8.198, 5.816, 22.031], [10.062, 0.548, 18.64], [4.755, 3.032, 19.673], [4.694, 2.043, 23.416], [4.699, 7.29, 23.422], [9.946, 6.142, 23.848], [9.947, 4.703, 22.32], [8.784, 2.662, 14.521], [1.198, 7.288, 23.426], [8.123, 4.456, 18.242], [6.448, 8.585, 23.795], [6.553, 1.91, 19.522], [4.697, 8.542, 21.839], [6.443, 0.897, 23.844], [1.123, 8.257, 19.721], [0.69, 0.775, 12.177], [4.654, 1.84, 17.664], [1.676, 9.45, 13.663], [2.763, 4.548, 11.244], [1.252, 2.041, 14.671], [1.652, 3.912, 15.744], [3.072, 1.915, 19.817], [4.446, 7.192, 18.009], [2.901, 7.191, 19.982], [7.05, 0.469, 13.115], [6.182, 3.886, 16.137], [7.791, 8.019, 15.783], [6.432, 9.301, 16.514], [6.33, 5.771, 18.311], [8.307, 7.146, 17.885], [4.221, 8.633, 15.954], [2.956, 5.557, 16.322], [4.544, 4.503, 18.358], [9.464, 2.038, 12.588], [2.912, 10.431, 16.331], [5.379, 1.853, 14.487], [2.867, 0.846, 14.274], [3.994, 8.203, 12.117], [4.606, 5.293, 14.601]]}, "structure_after_r2SCAN": {"cell_angstrom": [10.5, 10.5, 29.0], "elements": "O O O Si O O Si O O Si Si Si O O Si Si O Si O Si O Si Si Si O O Si O Si O O O Si Si O O Si O O Si O O Si O O O O O O O O O O Si O Si Si O O Si O O O O O O O O Si O O O O O O O Hf Hf Hf Hf Hf Hf O Hf O Hf O O O O Hf O Hf O O O Hf O O Hf O O O O O O Hf Hf O O O O Hf Hf O O O O O O O O O O Hf O O O O O Hf Hf Hf Hf O Hf O Hf O O O O O Hf O O O O O Po O O O O O Po O Po O Ce O O Ce O O Ce Po Ce", "tags": "100100001000001110111101111100100010100001000010111100110001100001110101211222212111111212221122221122111111212121212111212221212211222212121221111111111111111111111111", "positions_angstrom": [[8.879, 9.78, 13.47], [1.394, 6.51, 7.407], [8.62, 4.161, 5.15], [0.726, 7.196, 11.155], [8.257, 10.079, 8.69], [5.277, 7.773, 5.622], [3.845, 8.242, 6.19], [9.301, 0.424, 6.588], [5.066, 8.139, 10.252], [4.896, 7.31, 8.9], [1.675, 0.043, 8.775], [8.517, 4.153, 8.278], [9.757, 8.275, 7.321], [2.667, 0.768, 7.738], [7.433, 10.416, 10.091], [4.204, 0.691, 10.508], [4.319, 1.04, 12.102], [6.628, 7.547, 6.476], [4.081, 5.968, 9.359], [4.832, 2.226, 15.944], [4.02, 2.136, 9.82], [6.878, 3.512, 10.528], [4.367, 3.67, 6.193], [7.382, 9.618, 12.768], [8.433, 1.001, 10.785], [0.406, 3.148, 11.821], [1.409, 4.375, 11.996], [2.288, 7.676, 11.268], [2.022, 5.938, 6.025], [6.277, 7.185, 8.042], [7.513, 9.201, 11.21], [3.202, 4.806, 6.058], [3.911, 0.792, 6.728], [8.727, 9.536, 7.239], [6.614, 2.437, 9.339], [3.847, 7.892, 7.794], [-0.026, 9.416, 13.089], [3.892, 2.138, 5.77], [4.679, 3.568, 7.782], [0.535, 7.675, 8.128], [0.061, 2.708, 6.319], [0.861, 4.265, 17.857], [7.195, 4.681, 5.82], [7.486, 8.92, 6.408], [1.434, 8.998, 8.372], [0.747, 5.16, 5.308], [9.365, 4.667, 16.122], [3.81, 9.864, 5.947], [0.182, 7.162, 9.629], [5.747, 0.161, 10.13], [-0.168, 8.198, 12.032], [4.9, 3.367, 13.131], [7.202, 4.192, 7.358], [10.064, 4.243, 5.969], [0.562, 5.737, 11.779], [4.132, 5.094, 10.705], [5.148, 2.332, 8.71], [7.341, 6.294, 5.759], [0.371, 0.977, 8.574], [5.559, 1.828, 12.99], [2.75, 10.464, 10.13], [2.702, 7.331, 5.435], [9.688, 4.899, 7.421], [8.979, 2.593, 8.394], [5.714, 4.137, 5.342], [4.454, 5.978, 12.063], [5.49, 4.298, 10.54], [8.089, 4.446, 9.864], [9.943, 1.676, 7.443], [6.393, 1.494, 16.426], [5.21, 1.019, 7.724], [6.583, 8.421, 13.533], [9.51, 0.777, 23.542], [0.715, 9.584, 17.988], [8.56, 2.029, 17.589], [0.76, 3.17, 21.526], [2.513, 4.588, 22.007], [0.76, 1.925, 23.114], [7.766, 7.17, 23.117], [2.457, 5.638, 18.179], [6.012, 4.589, 22.006], [7.847, 2.944, 19.43], [0.718, 6.794, 17.816], [7.795, 8.269, 19.371], [9.554, 4.315, 19.732], [2.41, 0.362, 18.123], [6.0, 7.085, 19.496], [7.772, 8.419, 21.534], [7.884, 9.815, 17.925], [0.762, 5.698, 21.726], [9.513, 9.834, 22.02], [0.764, 8.42, 21.534], [0.834, 2.95, 19.439], [9.557, 1.735, 19.86], [9.516, 8.466, 23.496], [2.512, 8.468, 23.49], [7.762, 1.923, 23.112], [2.51, 3.22, 23.482], [6.098, 6.303, 15.477], [9.563, 5.552, 17.994], [9.511, 3.219, 23.487], [4.261, 0.45, 21.723], [9.499, 9.55, 19.904], [6.99, 2.791, 11.98], [6.018, 9.563, 19.805], [2.476, 9.594, 19.864], [4.188, 8.25, 19.446], [7.788, 3.143, 16.085], [4.264, 5.702, 21.719], [3.633, 7.081, 14.127], [6.009, 3.219, 23.478], [1.992, 4.427, 13.55], [2.51, 9.836, 22.016], [5.968, 0.154, 17.873], [2.517, 6.025, 23.535], [6.031, 4.272, 19.871], [7.764, 0.446, 21.728], [4.15, 9.668, 17.997], [3.212, 2.883, 15.424], [2.424, 4.343, 19.89], [2.511, 0.78, 23.538], [3.631, 9.56, 13.916], [0.759, 0.448, 21.729], [4.259, 3.176, 21.523], [6.011, 9.837, 22.015], [0.777, 1.612, 17.861], [6.013, 6.026, 23.534], [9.425, 7.037, 19.58], [7.767, 3.17, 21.526], [7.764, 5.699, 21.723], [9.634, 0.426, 18.337], [4.365, 2.913, 19.396], [4.26, 1.925, 23.108], [4.265, 7.172, 23.113], [9.512, 6.024, 23.539], [9.513, 4.585, 22.011], [8.429, 2.587, 14.365], [0.763, 7.171, 23.118], [7.658, 4.359, 17.933], [6.014, 8.468, 23.487], [6.143, 1.764, 19.253], [4.263, 8.424, 21.531], [6.009, 0.779, 23.536], [0.702, 8.139, 19.422], [0.512, 0.3, 12.421], [4.215, 1.687, 17.464], [0.946, 9.208, 14.339], [2.724, 4.358, 11.016], [0.684, 1.984, 14.579], [1.203, 3.844, 15.51], [2.641, 1.817, 19.574], [4.013, 7.052, 17.687], [2.481, 7.062, 19.685], [6.728, 0.58, 12.997], [5.682, 3.696, 15.838], [7.278, 7.888, 15.502], [5.82, 9.015, 16.316], [5.904, 5.666, 17.94], [7.886, 7.027, 17.577], [3.429, 8.497, 15.719], [2.581, 5.456, 16.045], [4.144, 4.375, 18.064], [9.283, 1.88, 12.534], [2.569, 10.46, 16.091], [4.896, 1.376, 14.515], [2.295, 0.757, 14.009], [4.077, 8.012, 12.15], [4.245, 4.942, 14.359]]}, "run_times": ["melt and quench of 2 cells with the learned potential PET-MAD, 64 runs (168 atoms): 2,161 to 6,933 s each on 4 vCPUs (AMD EPYC, Intel Xeon).", "r²SCAN relaxation, 127 runs (168 atoms): 713 to 6,654 s each on 16 vCPUs (AMD EPYC, Intel Xeon).", "HSE06 single point, 4 runs (168 atoms): 959 to 1,657 s each on 16 vCPUs (AMD EPYC, Intel Xeon).", "r²SCAN relaxation, with no result as it passed its time limit: 21,604 s on 16 vCPUs (Intel Xeon)."]}